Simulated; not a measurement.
{"formula": "ScSi", "space_group": "Cmcm", "property": "relaxed structure and ground state", "method": {"name": "vdW-DF3-opt2", "program": "VASP 6.6.1", "in_general": "The crystal is relaxed with density functional theory in VASP, a plane-wave PAW code, using vdW-DF3-opt2, a nonlocal van der Waals functional, with spin. DFT starts from a learned potential's guess (PET-MAD or PET-OMat) where that lies near the starting structure, and from the starting structure too where the guess goes far. A few collinear magnetic orders are tried wherever a moment survives, and the relaxation keeps the starting symmetry unless such an order lowers it. All this is at 0 K, for perfectly ordered crystals, without zero-point energy, spin–orbit coupling or a Hubbard U. VASP gives the energies, forces and stresses, and our own optimiser moves the atoms and the cell, with the stress corrected for the finite cutoff."}, "structure": {"cell": {"a": 3.967, "b": 9.852, "c": 3.652}, "sites": [["Sc", "4c", 0, 0.1389, 0.25], ["Si", "4c", 0, 0.4179, 0.25]], "relaxed_in": "vdW-DF3-opt2", "starting_structure": "a calculated one from the Materials Project", "before_relaxation": {"space_group": "Cmcm", "cell": {"a": 3.994, "b": 9.907, "c": 3.667}, "sites": [["Sc", "4c", 0, 0.1392, 0.25], ["Si", "4c", 0, 0.4194, 0.25]]}}, "values": {"volume_Å3_per_atom": 17.84, "density_g_per_cm3": 3.4, "formation_energy_eV_per_atom": -0.866, "band_gap_eV": 0.0, "magnetic_order": "none"}, "notes_on_the_results": {"notes": ["Relaxed ScSi: space group Cmcm, 4 atoms in the primitive cell, 17.84 Å³ per atom, 3.40 g/cm³", "Neighbours: Sc has 7 Si (5 at 2.75 and 2 at 2.95 Å) and 8 Sc (2 at 3.29, 4 at 3.47 and 2 at 3.65 Å). Si has 2 Si at 2.44 Å (97° apart) and 7 Sc (5 at 2.75 and 2 at 2.95 Å).", "Formation energy: −0.866 eV per atom, from hcp Sc (space group P6_3/mmc) and Si (space group Fd-3m).", "Magnetism: no moments. No lower state came from starting with parallel spins.", "Band gap (vdW-DF3-opt2): none, so it is a metal. The density of states at the Fermi level, averaged over about 0.1 eV, is 0.53 per eV per atom."]}, "run_times": {"this_calculation": ["VASP, vdW-DF3-opt2 single point, 3 runs (4 atoms, light settings): from 24 s (75 k-points, spin-polarised) to 40 s (336 k-points, spin-polarised) on 16 vCPUs (AMD EPYC), summing to 91 s.", "The learned potential PET-OMat, finite-difference Hessian to precondition DFT's relaxation, 2 runs (4 atoms): 7 s each on 4 vCPUs (AMD EPYC).", "VASP, vdW-DF3-opt2 relaxation, 2 runs (4 atoms, 3 steps): 77 s (256 k-points) and 3.5 min (1,600 k-points) on 16 vCPUs.", "VASP, vdW-DF3-opt2 single point with band energies (4 atoms, 720 k-points, bands at 256 k-points): 78 s on 16 vCPUs (AMD EPYC).", "Together these used 2.1 vCPU-hours."]}}